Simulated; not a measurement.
{"formula": "BiSb9", "space_group": "Cm", "property": "band gap", "method": {"name": "HSE06, without phonons or spin–orbit coupling, but for the values that name the coupling", "program": "dft", "known_error": "In our tests HSE06 closed several narrow gaps, of up to 0.3 eV, and an optical one of 0.75 eV. A zero can also be false where the real crystal has a lower symmetry."}, "structure": {"cell": {"a": 7.53, "b": 21.748, "c": 4.566, "beta": 123.28}, "sites": [["Bi", "2a", 0, 0, 0], ["Sb", "2a", 0.4757, 0, 0.4046], ["Sb", "4b", 0.0064, 0.3996, 0.0105], ["Sb", "4b", 0.4695, 0.1993, 0.4065], ["Sb", "4b", 0.4684, 0.3971, 0.407], ["Sb", "4b", 0.5056, 0.2987, 0.0113]], "relaxed_in": "r²SCAN+rVV10", "starting_structure": "a guess, made by putting other elements into another crystal's structure, and relaxing or resizing it with learned potentials"}, "values": {"band_gap_eV": 0.0, "band_gap_with_spin_orbit_eV": 0.0}, "ground_state": {"method": "r²SCAN+rVV10", "program": "dft", "energy_above_hull_meV_per_atom": 3, "band_gap_eV": 0.0, "band_gap_with_spin_orbit_eV": 0.0, "magnetic_order": "none"}, "notes_on_the_results": {"notes": ["The valence and conduction bands overlap, by at least 0.30 eV.", "When HSE06 is made self-consistent with spin–orbit coupling, any gap is still under 0.05 eV."]}, "run_times": {"this_property": ["HSE06 single point with band energies (10 atoms, 48 k-points, bands at 9 k-points): 51 s on 16 vCPUs (AMD EPYC).", "HSE06+SOC single point with band energies (10 atoms, 48 k-points, bands at 2 k-points): 4.4 min on 32 vCPUs (AMD EPYC).", "Together these used 2.6 vCPU-hours."]}}